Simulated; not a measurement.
{"formula": "Sc5Bi4", "space_group": "I4/m", "property": "magnetic ground state among collinear orders", "method": {"name": "r²SCAN+rVV10", "program": "dft", "known_error": "On metals with no moment on V to Ni or in an f shell in our tests, it told rightly whether a magnet has a net moment or is an antiferromagnet in 4 of 7, gave moments to 7 of 18 that have no magnetic order, and made weak magnets' moments several times too large. Its competing phases and elements may have used any of our builds. Put on one zero, their energies agreed within 0.13 meV per atom in nine of ten, but about one magnetic run in fifty ended in another state."}, "notes": ["The moments are spins alone, and a site's is that within a sphere whose radius is about 0.4 of its atom's shortest bond.", "A label such as Sc1 counts that element's sites, in the structure's order.", "The values with spin–orbit coupling rest on a further run, with no atom moved and the spins started along c. All the others leave it out."], "caution": "Some of these results are doubtful; see the notes after them.", "values": {"magnetic_order": "ferromagnetic", "kind_of_order_is_decided_in_this_method": false, "net_moment_μB_per_formula_unit": 0.52, "magnetisation_T": 0.023, "site_moments_μB": {"Sc1": 0.16, "Sc2": 0.05}, "spin_polarisation_at_fermi_level_percent": -10, "with_spin_orbit": {"sizes_of_spin_moments_μB": {"Sc": {"from": 0.06, "to": 0.18}}, "net_spin_moment_μB_per_formula_unit": 0.59}, "without_it_on_the_same_k_points": {"sizes_of_spin_moments_μB": {"Sc": {"from": 0.05, "to": 0.18}}, "net_spin_moment_μB_per_formula_unit": 0.57}, "list_of_orders": [{"order": "parallel spins", "energy_meV_per_magnetic_atom": 0}, {"order": "no moments", "energy_meV_per_magnetic_atom": 2.9}]}, "structure": {"cell": {"a": 11.248, "c": 4.193}, "sites": [["Sc", "2a", 0, 0, 0], ["Sc", "8h", 0.2994, 0.3902, 0], ["Bi", "8h", 0.0726, 0.2601, 0]], "relaxed_in": "r²SCAN+rVV10", "starting_structure": "a calculated one from the Alexandria database"}, "ground_state": {"method": "r²SCAN+rVV10", "program": "dft", "energy_above_hull_meV_per_atom": 112}, "notes_on_the_results": {"notes": ["By their coarse meshes of k-points, the list's energies can be several meV off.", "The polarisation is averaged over about 0.1 eV, and is negative since it favours the minority spin.", "The magnetic order is undecided, since the lowest states are too close to rank with confidence. One of them has no moments, and the values are for another. DFT often gives a metal weak moments that the real one lacks, so this one's may not be real.", "This is the lowest state found from five collinear starts. The list's distances and energies, per magnetic atom, are from rougher runs with fewer k-points, on the structure relaxed from parallel spins. With the full k-points, and relaxed only where that promised a gain, the best other state lies 2.9 meV per magnetic atom higher. The atoms that count as magnetic here are 1/5 of the Sc.", "It isn't a half-metal: the minority spin has a gap of 0.29 eV, but the Fermi level lies 0.16 eV above it."]}}